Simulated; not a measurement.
{"formula": "Rb2Pu(BO3)2", "space_group": "R-3m", "property": "magnetic ground state among collinear orders", "method": {"name": "r²SCAN", "program": "dft", "known_error": "On compounds of Ce, Yb and the actinides in our tests, it told rightly whether a magnet has a net moment or is an antiferromagnet in 29 of 41, and gave moments to 30 of 43 that have no magnetic order."}, "notes": ["The moments are spins alone, and a site's is that within a sphere whose radius is about 0.4 of its atom's shortest bond.", "The values with spin–orbit coupling rest on a further run, with no atom moved and the spins started along c. All the others leave it out. A small change in an actinide's spin doesn't show that the coupling matters little.", "A partly filled 5f shell has several states in r²SCAN, and a calculation can end in one that is up to 0.1 eV per atom above the lowest, with another gap and another ranking of the magnetic orders.", "The moments on plutonium are the spins alone, without the orbital moment, which opposes the spin and is usually as large or larger. The real moments on plutonium, and their order, may be quite different, or they may vanish.", "r²SCAN puts the filled 5f levels of plutonium too high and the empty ones too low, so the real gap may be much wider than r²SCAN's, as it was by 1.5 to 2 eV in our tests of three dioxides.", "With spin–orbit coupling a gap in r²SCAN is usually too narrow, so it needn't be nearer the real one than the gap without."], "caution": "Some of these results are doubtful; see the notes after them.", "structure": {"cell": {"a": 5.526, "c": 18.677}, "sites": [["Rb", "6c", 0, 0, 0.2095], ["Pu", "3a", 0, 0, 0], ["B", "6c", 0, 0, 0.4029], ["O", "18h", 0.1442, 0.8558, 0.5964]], "relaxed_in": "r²SCAN", "starting_structure": "a calculated one from the Alexandria database"}, "values": {"magnetic_order": "ferromagnetic", "kind_of_order_is_decided_in_this_method": false, "net_moment_μB_per_formula_unit": 4.0, "magnetisation_T": 0.28, "site_moments_μB": {"Pu": 3.57}, "with_spin_orbit": {"sizes_of_spin_moments_μB": {"Pu": 3.41}, "net_spin_moment_μB_per_formula_unit": 3.86}, "without_it_on_the_same_k_points": {"sizes_of_spin_moments_μB": {"Pu": 3.57}, "net_spin_moment_μB_per_formula_unit": 4.0}, "list_of_orders_from_another_structure_or_filling": [{"order": "spins opposed in 2/3 of the Pu–Pu pairs at 5.57 Å and 2/3 at 6.93 Å", "energy_meV_per_magnetic_atom": -108}, {"order": "spins opposed in 2/3 of the Pu–Pu pairs at 5.57 Å and 1/3 at 6.93 Å", "energy_meV_per_magnetic_atom": -108}, {"order": "parallel spins", "energy_meV_per_magnetic_atom": 0}, {"order": "spins opposed in none of the Pu–Pu pairs at 5.57 Å and all at 6.93 Å", "energy_meV_per_magnetic_atom": 0.0}]}, "ground_state": {"method": "r²SCAN", "program": "dft", "energy_above_hull_meV_per_atom": 28}, "notes_on_the_results": {"notes": ["By their coarse meshes of k-points, the list's energies can be several meV off.", "The magnetic order is undecided, since an order that lay near or below parallel spins in rougher runs has no final run on this structure. The values are for the lowest that has one.", "This is the lowest state found from four collinear starts. The list's distances and energies, per Pu, are from rougher runs with fewer k-points, on the structure to which parallel spins first relaxed. With the two compared states relaxed and with the full k-points, the best other state lies 1.6 meV per Pu higher.", "Parallel spins gain 127 meV per Pu by a distortion that changes the crystal's symmetry, to which an opposed order led. Much of that gain may come from another filling of the f orbitals, and not from the atoms' moves.", "A distortion to a lower symmetry strains the crystal by up to 0.4% and shifts atoms by up to 0.02 Å, which is averaged out in the structure that is given.", "Another order, which lay level with parallel spins in the rougher runs, has no final run on this state's structure. So their lead may be smaller.", "The list is from before parallel spins gained 127 meV per Pu, so its differences hold much of that gain, and aren't couplings of the spins."]}}